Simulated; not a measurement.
{"formula": "EuO", "space_group": "Fm-3m", "property": "the elastic constants, and the bulk, shear and Young's moduli", "method": {"name": "small strains, starting from the crystal as relaxed in PBEsol", "program": "our DFT code", "run_in": "PBEsol", "as_run": ["Our DFT code strained the relaxed crystal, in PBEsol."], "in_general": "The cell is strained slightly along each independent direction, its atoms are relaxed, and the elastic constants are read from the stresses, in the ground state's own method and magnetic order. The moduli are Hill's means for a dense polycrystal at 0 K. They say how a perfect crystal gives at first, and nothing of when it yields or breaks. Our DFT code, VASP or ABINIT gives the forces and stresses, and our own scripts fit the constants to them. Outside our DFT code they also relax the atoms, and they correct VASP's stress for its cutoff.", "caveats": ["The ground state's runs didn't search the filling of the open d or f shell, so a state of lower energy, perhaps with a gap, may have been missed."]}, "notes": ["Our DFT code strained the relaxed crystal, in PBEsol."], "structure": {"cell": {"a": 4.967}, "sites": [["Eu", "4a", 0, 0, 0], ["O", "4b", 0.5, 0.5, 0.5]], "relaxed_in": "PBEsol", "starting_structure": "a measured one from the Crystallography Open Database"}, "values": {"bulk_modulus_in_GPa": 112, "shear_modulus_in_GPa": 71, "Young's_modulus_in_GPa": 176}, "notes_on_the_results": {"notes": ["Elastic constants in GPa (atoms relaxed under strains of about 2%): C₁₁ = 239, C₁₂ = 49.0, C₄₄ = 58.7.", "A polycrystal, by Hill's mean: bulk modulus 112 GPa, shear modulus 71.2 GPa, Young's modulus 176 GPa, Poisson's ratio 0.24."]}, "run_times": {"this_calculation": ["Our DFT code, PBEsol relaxation in a fixed cell for the elastic constants, 2 runs (2 atoms, 23×23×23 k-mesh, spin-polarised, 1 step): 14 to 33 s each on 16 vCPUs (Intel Xeon).", "Our DFT code, PBEsol relaxation in a fixed cell for the elastic constants (2 atoms, 23×23×23 k-mesh, spin-polarised, 1 step): 11 s on 4 vCPUs (Intel Xeon).", "Together these used 13 vCPU-minutes."]}}